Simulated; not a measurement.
{"formula": "Al4SbAs3", "space_group": "P-43m", "property": "point defect", "of": {"defect": "O on Sb's site"}, "method": {"name": "HSE06 supercell at one k-point, with the atoms held where r²SCAN+rVV10 left them after a search in PBEsol, and corrected for its size", "program": "VASP 6.6.1, with our DFT code for the band gap and the permittivities, and pydefect 0.10.1 for the correction", "known_error": "Twenty donors' levels were 0.13 eV from measured ones on average, but the eight deeper than 0.1 eV were 0.3 off and the worst 1.2."}, "notes": ["Charges from +1 to −1 were calculated, in a supercell of 48 atoms whose images lie 10.0 Å apart. There, at one mean-value k-point, away from Γ, VASP relaxed nine defect structures with PBEsol, and then, with r²SCAN+rVV10, the best at each charge that the defect held. A relaxation stops, often at its first step in the second functional, once it is predicted to gain under 4 meV more in the first or 8 meV in the second, and that gain is counted. One that runs out of steps may have up to 50 meV left. The size correction (after Kumagai and Oba) uses a static permittivity of 10.7.", "Only the nearest neighbours are listed, so longer bonds may be left out.", "The remaining notes are on the crystal's structure and ground state.", "Without spin–orbit coupling, a narrow gap in r²SCAN+rVV10 of a compound of Sb, Te, Hg or Tl can be too wide as well as too narrow.", "With spin–orbit coupling a gap in r²SCAN+rVV10 is usually too narrow, so it needn't be nearer the real one than the gap without."], "caution": "Some of these results are doubtful; see the notes after them.", "structure": {"cell": {"a": 5.79}, "sites": [["Al", "4e", 0.2591, 0.2591, 0.2591], ["Sb", "1a", 0, 0, 0], ["As", "3c", 0, 0.5, 0.5]], "relaxed_in": "r²SCAN+rVV10", "starting_structure": "an ordered model of a disordered alloy, made by putting other elements into a structure from the Materials Project or the Crystallography Open Database and relaxing it with the learned potential PET-OMat"}, "values": {"host_band_gap_eV": 1.36, "stable_charges": [1, -1], "further_charges_may_be_stable": true, "transition_levels": [{"charges": "+1/-1", "above_valence_band_eV": 1.26, "below_conduction_band_eV": 0.1}]}, "ground_state": {"method": "r²SCAN+rVV10", "program": "our DFT code", "energy_above_hull_meV_per_atom": 30, "magnetic_order": "none"}, "repeats": [{"of": "the study of a defect in HSE06", "report": ["Our DFT code repeated one HSE06 run for each charge that counts, on the structure that was picked from VASP's runs, with its own PAW files. Counting from the valence-band top, it has (+1/−1) at 1.22 eV (1.26 eV). VASP's values are in brackets. The gap, the step from the supercell's k-point to the true valence-band top and the permittivity weren't repeated. Our DFT code's orbitals weren't examined, so VASP's runs decide which states count."], "run_times": {"this_calculation": ["Our DFT code, HSE06 single point, 4 runs (48 atoms, 1 k-point): from 37 s (charged cell) to 73 s (spin-polarised) on 16 vCPUs (AMD EPYC), summing to 3.1 min.", "pydefect, finite-size charge corrections, 2 runs: 2 s each on 4 vCPUs (Intel Xeon).", "Our DFT code, r²SCAN+rVV10 single point with band energies (8 atoms, 5×5×5 k-mesh, bands at 26 k-points): 10 s on 4 vCPUs (AMD EPYC).", "Together these used 51 vCPU-minutes."]}}], "notes_on_the_results": {"notes": ["VASP then ran HSE06 on three of the defect's structures and on the perfect cell, with the atoms held. Those are the states that were stable in r²SCAN or might become so, and the hybrid hasn't tested any other charge. The valence-band top is the perfect cell's highest level, moved by r²SCAN's step from its k-point to the true top, and the gap of 1.4 eV is HSE06's by our DFT code. These values leave out spin–orbit coupling, which narrows the ground state's gap by 0.14 eV.", "As the Fermi level rises through the gap, the defect's charge goes from +1 to −1. (+1/−1) lies 1.26 eV above the valence-band top and 0.10 eV below the conduction-band bottom. It takes more than one electron at once, but there the charge 0 lies 0.03 eV higher, so near that a negative U isn't shown.", "Counting from the valence-band top, the study from r²SCAN+rVV10's energies, in the same gap, has (+1/0) at 1.15 eV; (0/−1) at 1.20 eV.", "At a charge of +1, it has 3 Al at 1.93 Å, where Sb had 4 Al at 2.60 Å, and lies 0.6 Å off the site. At a charge of −1, it has 3 Al at 1.85 to 1.99 Å, where Sb had 4 Al at 2.60 Å, and lies 0.9 Å off the site, and one Al atom has moved 1.1 Å towards the defect's site.", "The level (+1/−1) lies so near the conduction-band bottom that the charge −1 may not be stable."]}, "run_times": {"this_property": ["Our DFT code, r²SCAN single point, 2 runs (8 atoms): 7 s (54 k-points) and 8 s (256 k-points) on 4 vCPUs (AMD EPYC).", "Our DFT code, r²SCAN single point with band energies, 3 runs (8 atoms): from 5 s (54 k-points, bands at 2 k-points) to 8 s (54 k-points, bands at 19 k-points) on 4 vCPUs (AMD EPYC), summing to 19 s.", "Our DFT code, HSE06 single point with band energies (8 atoms, 5×5×5 k-mesh, bands at 1 k-point): 29 s on 16 vCPUs (AMD EPYC).", "Our DFT code, r²SCAN DFPT Γ-point phonons, permittivity and Born charges with their ground state (8 atoms, 108 k-points, 500-point k-mesh for the density and further k-points of its own for the field's response): 20 s on 16 vCPUs (AMD EPYC).", "pydefect, finite-size charge corrections, 10 runs: 2 s each on 4 vCPUs (Intel Xeon), summing to 20 s.", "Its runs, timed or not, include those on the perfect crystal, and the semilocal search for the defect's structures."]}}